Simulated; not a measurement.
{"formula": "Ba4PdAg2", "space_group": "C2/m", "property": "orbital make-up of the electronic states", "method": {"name": "r²SCAN, with Löwdin's projections of the states", "program": "our DFT code", "known_error": "In our tests on 61 crystals, our DFT code and VASP agreed within 0.05 eV on a centre and 1 point on a share nine times in ten, but another choice of orbitals often changes a share by 10 to 60% of itself, and typically moves a centre by 0.1 eV, or by 0.3 for an early metal's d and 0.7 for a metal's p."}, "notes": ["Our DFT code projects the states on free atoms' orbitals, made orthogonal by Löwdin's method, and our own script averages over energy, so counts and shares are approximate.", "A shell's centre is the mean energy of the middle 80% of its filled states, over all its element's atoms, and its marks are the means around their 10% and 90% points. Its count includes its share of the bonds, so a formally empty shell has one too.", "Energies are from the Fermi level, and states are counted down to −12 eV, or −17 for Ba 5p. A shell may have gaps between its marks, so its centre is a mean and needn't be a level. Weight in a distant band can pull a mark far out, and the centre too.", "Densities of states are of both spins, and are converged to about 5%, except beside narrow peaks and in dips. Those at the Fermi level are averaged over about 0.1 eV, so beside a steep edge they take in its tail.", "The rest of the states lies in shells that aren't named, such as most elements' outer s, or in no orbital, as between the atoms. Most metals' empty p shells aren't projected on, so their neighbours' counts and shares take in part of that weight.", "The empty d shell of Ba is projected on for the shares, and not for the counts.", "The d shell of Ba is wide enough to take in part of the neighbours' states, so its weight at the Fermi level can be too high.", "These states are calculated without spin–orbit coupling, which would split Ba 5p."], "structure": {"cell": {"a": 17.051, "b": 4.808, "c": 7.075, "beta": 102.27}, "sites": [["Ba", "4i", 0.1532, 0, 0.8121], ["Ba", "4i", 0.4168, 0, 0.7334], ["Pd", "2a", 0, 0, 0], ["Ag", "4i", 0.2385, 0, 0.3841]], "relaxed_in": "r²SCAN", "starting_structure": "a calculated one from the Alexandria database"}, "values": {"filled_shells": {"Ba 5p": {"electrons_per_atom": 6.0, "centre_eV": -14.41, "lower_mark_eV": -14.6, "upper_mark_eV": -14.2}, "Pd 4d": {"electrons_per_atom": 9.7, "centre_eV": -2.87, "lower_mark_eV": -3.0, "upper_mark_eV": -2.7}, "Ag 4d": {"electrons_per_atom": 9.9, "centre_eV": -4.92, "lower_mark_eV": -5.4, "upper_mark_eV": -4.4}}, "states_at_the_fermi_level_per_eV_per_atom": 0.6, "mean_states_per_eV_per_atom_in_ranges_from_the_fermi_level": {"−1.5 to 0 eV": 0.45, "−0.3 to 0 eV": 0.52, "0 to 0.3 eV": 0.7, "0 to 1.5 eV": 1.27}, "shares_at_the_fermi_level_percent": {"Ba 5d": 66, "Ag 4d": 1, "Pd 4d": 1, "the rest": 32}, "states_at_the_fermi_level_per_eV_per_atom_of_its_element": {"Ba 5d": 0.7, "Pd 4d": 0.044, "Ag 4d": 0.022}}, "ground_state": {"method": "r²SCAN", "program": "our DFT code", "energy_above_hull_meV_per_atom": 30, "magnetic_order": "none"}, "notes_on_the_results": {"notes": ["Within 1.5 eV of the Fermi level the density of states, per eV and atom and averaged over about 0.1 eV, is highest (1.96) at +0.85 eV. Within 1.5 eV of the Fermi level it is lowest (0.12) at −1.15 eV."]}, "run_times": {"this_property": ["Our DFT code, r²SCAN single point with density of states, 2 runs (7 atoms, 320 k-points, 1,960-point k-mesh for the density of states): 55 to 60 s each on 16 vCPUs (AMD EPYC).", "Of these, the runs added for the analysis of the shells (methods run: r²SCAN) used 16 vCPU-minutes.", "Of these, the runs added for the analysis of the Fermi level (methods run: r²SCAN) used 15 vCPU-minutes.", "A calculation may also rest on runs that weren't added for it."]}}